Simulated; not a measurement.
{"title": "On HfF₄(100), SiHCl(CH₃)₂ hands one Cl to one Hf atom, and leaves with one of the surface's halogen atoms", "sort": "barrier of a ligand exchange", "process": "A model of a step in thermal atomic layer etching. Materials and reagents are varied systematically, so this pair needn't be a known or workable etch.", "equation": "F* + SiHCl(CH₃)₂ → Cl* + SiHF(CH₃)₂", "notation": "A star marks what is bound to the surface. Each gas is the one written molecule, though some would condense or form dimers, as those of Al and Ga do strongly.", "surface": "HfF₄(100). The reacting atom is one of the top Hf atoms, chosen for its low coordination. It starts with 6 F as neighbours, of which 1 F is terminal. Only paths that hand the ligand to that atom were searched.", "series": [{"series": "On fluorides and fluorinated surfaces, SiHCl(CH₃)₂ hands one Cl to a metal atom, and leaves with one of the surface's halogen atoms", "what_changes": "the surface", "here": "HfF₄(100)"}, {"series": "On surfaces of HfF₄, SiHCl(CH₃)₂ hands one Cl to a metal atom, and leaves with one of the surface's halogen atoms", "what_changes": "the face or the site", "here": "HfF₄(100)"}, {"series": "On HfF₄(100), a reagent hands one Cl to one Hf atom, and leaves with one of the surface's halogen atoms", "what_changes": "the reagent", "here": "SiHCl(CH₃)₂"}, {"series": "On HfF₄(100), a compound of Si hands one Cl to one Hf atom, and leaves with one of the surface's halogen atoms", "what_changes": "the ligands that stay", "here": "SiHCl(CH₃)₂"}], "method": {"slab": "The slab was cut from the crystal, at r²SCAN+rVV10's lattice, as a stoichiometric and nonpolar one whose ending the learned potential PET-MAD chose. Both its sides were relaxed in r²SCAN+rVV10 before its lowest atoms were held. For this record DFT relaxed all but the 54 held atoms of the slab's 160 (Hf₃₂F₁₂₈), in a periodic cell of 12.51 by 12.51 Å at 104° (1.52 nm²) that is 30 Å high.", "dft": "Plane-wave PAW DFT, with a cutoff of 570 eV (around which the plane waves fade out), the Γ point alone, Gaussian smearing of 0.02 eV and a dipole correction. Each gas is one molecule in a box, at the same cutoff. Structures were converged on r²SCAN+rVV10's own forces, to 0.03 eV/Å unless a doubt says otherwise, by our optimiser, in which a learned potential only chooses the next point. Each energy is then a single point with a search for lower electronic states, magnetic ones included. The values in HSE06-D3(BJ), rev-vdW-DF2, RPBE and ωB97M-V are such single points on r²SCAN+rVV10's structures, and not those methods' own minima or saddles. RPBE has no dispersion term, so can put a state that dispersion binds, as it does a large adsorbed molecule, far too high.", "search": "Paths were searched with the potential PET-MAD (PET-MAD-S 1.6, learned from r²SCAN without spin), with D3(BJ) added. From 15 choices of reacting atoms it relaxed 314 poses with the bonds half made, tried to climb from 47 of them to saddles, and drove the bonds from 20 other starts, and found 34 paths, repeats included. The choices were of these sorts: Si goes to a terminal F of the same Hf atom; Si goes to a terminal F that isn't bonded to that Hf atom; Si goes to a bridging F of the same Hf atom; Si goes to a bridging F that isn't bonded to that Hf atom. 7 of the lowest paths were then tried in DFT. The record gives one that runs downhill from the gas if there is one, and otherwise the lowest, preferring those without side reactions. Each saddle has a negative curvature in DFT, and was followed down on both sides. A lower path, or another reaction altogether, may exist. Any barrier between the gas and the path's start wasn't searched for in DFT. Where a path's products lie above its saddle, it was ranked mostly by their energy in the potential. The potential also searched for deeper bound states, from about 30 starts in which the ligand had already passed.", "zero_point_terms": "They are harmonic, from the vibrations of 18 atoms at and around the reacting bonds, with all the others held.", "warnings": "The optimiser's points go through the program's interface for dynamics, which can warn of a trajectory's energy whenever the search jumps to an unrelated structure. A real change of electronic state at a given structure shows against its single point, and is then listed as a doubt."}, "known_errors": ["This sort missed our check against the temperatures at which chlorosilanes begin to exchange Cl for F on fluoride powders, which tests only an order. Over 14 cases, the path's highest point over the free reagent in r²SCAN+rVV10 put 16 of 22 like pairs (73%) in the measured order, where the mark was 75% and chance gives 50%. No other reagent or sort of surface was tested. Si(CH₃)₄, which doesn't react, lay above SiCl₄ on 5 of the 5 fluorides that have both values, where the mark was 5 of 6. No single step's measured barrier was found.", "A search with twice the effort and another seed led DFT to a highest saddle or a product over 0.1 eV lower in 8 of 28 repeated cases (by up to 1.19 eV), and to another sort of outcome in 3. On bare oxides alone, it found a lower one in 4 of 7. A finer k-mesh changed 14 cases' energies by 0.003 eV on average (0.4% of their mean size), and by at most 0.01.", "Molecules and crystals passed our check of the changes between like cases, against measured or tabulated enthalpies, which include the vibrations that these energies lack. r²SCAN+rVV10's mean errors, with their shares of the enthalpies' mean size, were 0.17 eV (5%) for 19 sublimations of halides, 0.10 eV (9%) for 13 gaseous dimers and adducts, 0.31 eV (33%) for 9 gas reactions that each exchange two to four F for Cl (half of it from InF₃ alone) and 0.33 eV (35%) for 4 reactions that form gaseous acetylacetonates. In the first two groups its values mostly lie above the enthalpies. On r²SCAN+rVV10's structures the four shares were 4, 8, 50 and 52% in HSE06-D3(BJ); 11, 10, 39 and 46% in rev-vdW-DF2; 43, 42, 41 and 53% in RPBE; 4, 5, 35 and 24% in ωB97M-V.", "Energies are electronic ones, extrapolated to no smearing, with no zero-point, thermal or entropy terms and no spin–orbit coupling. They hold for this slab and coverage, and the slab's size wasn't varied for this case."], "reacting_bonds": {"site_and_mechanism": "Si goes to a terminal F of the same Hf atom", "bonds_to_form": ["Cl163–Hf30", "Si161–F148"], "bonds_to_break": ["Si161–Cl163"], "bonds_free_to_break_or_stay": ["F148–Hf30"]}, "outcome": "One saddle was found on the path. This path's largest rise is from the path's end to the products apart. Off this path, a larger rise is the leaving molecule's desorption (with any later settling of the surface), after the exchange, from the most strongly bound state that a separate search found.", "values": [{"quantity": "barrier", "definition": "The energy of the saddle less that of the adsorbed complex. The path itself starts 0.21 eV above the latter, and no barrier between those two was calculated.", "eV": {"r²SCAN+rVV10": 0.85, "HSE06-D3(BJ)": 0.84, "rev-vdW-DF2": 0.8, "RPBE": 0.76, "ωB97M-V": 0.86}, "agreement": "The slab's 4 methods with dispersion span 0.06 eV, or 7% of r²SCAN+rVV10's value.", "zero_point_term_to_add_eV": {"r²SCAN+rVV10": -0.01}}, {"quantity": "saddle's energy from the gas", "definition": "The energy of the saddle less that of the reactants apart. It's negative where the saddle lies below the gas's level.", "eV": {"r²SCAN+rVV10": -0.17, "HSE06-D3(BJ)": -0.12, "rev-vdW-DF2": 0.0, "RPBE": 1.0, "ωB97M-V": -0.2}, "agreement": "The slab's 4 methods with dispersion span 0.20 eV, or 118% of r²SCAN+rVV10's value. RPBE, without dispersion, has the opposite sign to r²SCAN+rVV10.", "zero_point_term_to_add_eV": {"r²SCAN+rVV10": 0.03}}, {"quantity": "reverse barrier", "definition": "The energy of the saddle less that of the path's end.", "eV": {"r²SCAN+rVV10": 0.88, "HSE06-D3(BJ)": 0.87, "rev-vdW-DF2": 0.77, "RPBE": 0.68, "ωB97M-V": 0.89}, "agreement": "The slab's 4 methods with dispersion span 0.12 eV, or 14% of r²SCAN+rVV10's value.", "zero_point_term_to_add_eV": {"r²SCAN+rVV10": -0.02}}, {"quantity": "largest rise", "definition": "Each method's own largest rise from one state to a later one, between the reactants and the products, among the path's states that it calculated. In r²SCAN+rVV10 it's from the path's end to the products apart.", "eV": {"r²SCAN+rVV10": 0.9, "HSE06-D3(BJ)": 0.84, "rev-vdW-DF2": 0.8, "RPBE": 1.0, "ωB97M-V": 0.94}, "agreement": "The slab's 4 methods with dispersion span 0.14 eV, or 16% of r²SCAN+rVV10's value.", "zero_point_term_to_add_eV": {"r²SCAN+rVV10": -0.05}}, {"quantity": "adsorption energy", "definition": "The energy of the adsorbed complex less that of the reactants apart. It's negative where the gas binds, before it reacts. Only places near the reacting sites were searched.", "eV": {"r²SCAN+rVV10": -1.02, "HSE06-D3(BJ)": -0.95, "rev-vdW-DF2": -0.79, "RPBE": 0.24, "ωB97M-V": -1.06}, "agreement": "The slab's 4 methods with dispersion agree on the sign, and span 0.27 eV, or 26% of r²SCAN+rVV10's value. RPBE, without dispersion, has the opposite sign to r²SCAN+rVV10.", "zero_point_term_to_add_eV": {"r²SCAN+rVV10": 0.04}}, {"quantity": "reaction energy", "definition": "The energy of the products apart less that of the reactants apart. It's negative where the step releases energy. The surface after was relaxed from this path's end, and may not be in its lowest form.", "eV": {"r²SCAN+rVV10": -0.15, "HSE06-D3(BJ)": -0.15, "rev-vdW-DF2": -0.11, "RPBE": 0.03, "ωB97M-V": -0.16}, "agreement": "The slab's 4 methods with dispersion agree on the sign, and span 0.05 eV, or 33% of r²SCAN+rVV10's value.", "zero_point_term_to_add_eV": {"r²SCAN+rVV10": 0.0}}, {"quantity": "reaction energy before anything leaves", "definition": "The energy of the path's end less that of the reactants apart.", "eV": {"r²SCAN+rVV10": -1.05, "HSE06-D3(BJ)": -0.99, "rev-vdW-DF2": -0.76, "RPBE": 0.31, "ωB97M-V": -1.09}, "agreement": "The slab's 4 methods with dispersion agree on the sign, and span 0.33 eV, or 31% of r²SCAN+rVV10's value. RPBE, without dispersion, has the opposite sign to r²SCAN+rVV10.", "zero_point_term_to_add_eV": {"r²SCAN+rVV10": 0.05}}, {"quantity": "desorption energy of what leaves", "definition": "The energy of the products apart less that of the path's end. It includes the surface's relaxation afterwards, and no barrier to it was searched for.", "eV": {"r²SCAN+rVV10": 0.9, "HSE06-D3(BJ)": 0.84, "rev-vdW-DF2": 0.65, "RPBE": -0.29, "ωB97M-V": 0.94}, "agreement": "The slab's 4 methods with dispersion agree on the sign, and span 0.29 eV, or 32% of r²SCAN+rVV10's value. RPBE, without dispersion, has the opposite sign to r²SCAN+rVV10.", "zero_point_term_to_add_eV": {"r²SCAN+rVV10": -0.05}}, {"quantity": "energy of the deepest bound state that a separate search found", "definition": "From the reactants apart. The potential proposed it, and DFT relaxed it. The way into it wasn't calculated. In it the exchange is done, and the molecule that is to leave is still adsorbed. It has the bonds Hf30–F148 2.21, Hf30–Cl163 2.33, F148–Si161 1.71, Si161–H162 1.48, Si161–C164 1.83 and Si161–C168 1.84 Å.", "eV": {"r²SCAN+rVV10": -1.38, "HSE06-D3(BJ)": -1.3, "rev-vdW-DF2": -1.09, "RPBE": 0.01, "ωB97M-V": -1.43}, "agreement": "The slab's 4 methods with dispersion agree on the sign, and span 0.34 eV, or 25% of r²SCAN+rVV10's value."}, {"quantity": "rise from that state", "definition": "The energy of the leaving gas and the surface after the step, less that state's. It is the leaving molecule's desorption (with any later settling of the surface), after the exchange, from the most strongly bound state that a separate search found. It matters only if the molecule reaches that state. The other values count from the path's own states.", "eV": {"r²SCAN+rVV10": 1.23, "HSE06-D3(BJ)": 1.15, "rev-vdW-DF2": 0.98, "RPBE": 0.01, "ωB97M-V": 1.27}, "agreement": "The slab's 4 methods with dispersion span 0.29 eV, or 24% of r²SCAN+rVV10's value."}], "rate_constants": {"about": "log₁₀ of rates in s⁻¹ over one saddle at one site, by harmonic transition-state theory. Each takes its method's energies, and r²SCAN+rVV10's quantum vibrations of the atoms that the zero-point terms cover, with those under 50 cm⁻¹ raised to that. The spread is that of the methods with dispersion. It isn't the whole error, since tunnelling, other paths, anharmonic motion and the other atoms' entropy are left out. None is given where a barrier is too low for the theory, or from a molecule that the method binds by under 3kT. They haven't been checked against measurements, and aren't rates of growth or etching.", "tables": [{"of": "From the gas over the saddle. It's for a free site and an ideal gas at 1 Torr, and holds while adsorbed molecules mostly desorb again. None is given where they would mostly fill the site.", "rates": [{"celsius": 150, "log10_per_second": {"r²SCAN+rVV10": 0.9, "HSE06-D3(BJ)": 0.3, "rev-vdW-DF2": -1.1, "RPBE": -13.0, "ωB97M-V": 1.3}, "spread_in_decades": 2.4}, {"celsius": 250, "log10_per_second": {"r²SCAN+rVV10": 0.7, "HSE06-D3(BJ)": 0.2, "rev-vdW-DF2": -1.0, "RPBE": -10.5, "ωB97M-V": 1.0}, "spread_in_decades": 2.0}, {"celsius": 350, "log10_per_second": {"r²SCAN+rVV10": 0.6, "HSE06-D3(BJ)": 0.2, "rev-vdW-DF2": -0.8, "RPBE": -8.8, "ωB97M-V": 0.9}, "spread_in_decades": 1.7}]}, {"of": "From the adsorbed complex over the saddle. The molecule can desorb instead, so this doesn't rank gases by how readily they react.", "rates": [{"celsius": 150, "log10_per_second": {"r²SCAN+rVV10": 2.0, "HSE06-D3(BJ)": 2.2, "rev-vdW-DF2": 2.7, "RPBE": null, "ωB97M-V": 1.9}, "spread_in_decades": 0.8}, {"celsius": 250, "log10_per_second": {"r²SCAN+rVV10": 4.0, "HSE06-D3(BJ)": 4.1, "rev-vdW-DF2": 4.5, "RPBE": null, "ωB97M-V": 3.9}, "spread_in_decades": 0.6}, {"celsius": 350, "log10_per_second": {"r²SCAN+rVV10": 5.3, "HSE06-D3(BJ)": 5.4, "rev-vdW-DF2": 5.7, "RPBE": null, "ωB97M-V": 5.2}, "spread_in_decades": 0.5}]}, {"of": "Backwards from the path's end over the saddle. The molecule can desorb instead, so this doesn't rank gases by how readily they react.", "rates": [{"celsius": 150, "log10_per_second": {"r²SCAN+rVV10": 1.8, "HSE06-D3(BJ)": 2.0, "rev-vdW-DF2": 3.2, "RPBE": null, "ωB97M-V": 1.7}, "spread_in_decades": 1.5}, {"celsius": 250, "log10_per_second": {"r²SCAN+rVV10": 3.8, "HSE06-D3(BJ)": 3.9, "rev-vdW-DF2": 5.0, "RPBE": null, "ωB97M-V": 3.7}, "spread_in_decades": 1.3}, {"celsius": 350, "log10_per_second": {"r²SCAN+rVV10": 5.2, "HSE06-D3(BJ)": 5.3, "rev-vdW-DF2": 6.1, "RPBE": null, "ωB97M-V": 5.1}, "spread_in_decades": 1.0}]}]}, "states": {"about": "All of these are r²SCAN+rVV10's, unless a key names another method. An atom's number is its place in the cell, and a bonded neighbour is any atom within about 1.3 times the sum of the covalent radii, which at a saddle can be a mere contact. Energies count from the surface before the step, with any arriving gas far away. An imaginary wavenumber is from DFT's curvature along a direction that the optimiser's model gave, so its size is a lower limit. A slab's gap and edges are those of the whole thin slab at its k-points, surface states and underside included, so they aren't the material's own. Where a molecule has no bound empty level, its LUMO is a state of its box. The dipole is the whole cell's, and is positive where its positive end is on top.", "in_order": [{"state": "the surface before the step", "is": "a minimum", "lengths_Å": {"F148–Hf30": 1.87}, "bonded_neighbours_Å": {"Hf30": "F148 1.87, F128 2.01, F134 2.02, F117 2.02, F139 2.04, F109 2.11", "F148": "Hf30 1.87"}, "bader_charges_e": {"Hf30": 2.91, "F148": -0.66}, "gap_eV": {"r²SCAN+rVV10": 6.04, "HSE06-D3(BJ)": 7.61}, "band_edges_from_the_vacuum_eV": {"r²SCAN+rVV10": {"highest_filled": -10.82, "lowest_empty": -4.78}, "HSE06-D3(BJ)": {"highest_filled": -11.98, "lowest_empty": -4.38}}, "dipole_e_Å": 0.0}, {"state": "the arriving gas", "is": "a molecule of SiC₂H₇Cl", "lengths_Å": {"Si161–Cl163": 2.07}, "bonded_neighbours_Å": {"Si161": "H162 1.48, C164 1.86, C168 1.86, Cl163 2.07", "Cl163": "Si161 2.07"}, "bader_charges_e": {"Si161": 2.92, "Cl163": -0.8}, "homo_lumo_gap_eV": {"r²SCAN+rVV10": 7.35, "HSE06-D3(BJ)": 7.63}}, {"state": "the adsorbed complex", "is": "a minimum off the path, the lowest that was found with the gas whole, which may lie at another site", "energy_eV": -1.02, "lengths_Å": {"Si161–Cl163": 2.17, "Cl163–Hf30": 2.74, "Cl163–Hf26": 3.73}, "bonded_neighbours_Å": {"Hf26": "F146 1.88, F118 2.05, F122 2.07, F120 2.07, F125 2.08, F126 2.13, F121 2.18", "Hf30": "F148 1.88, F134 2.05, F128 2.05, F117 2.06, F139 2.08, F109 2.08, Cl163 2.74", "Si161": "H162 1.48, C168 1.84, C164 1.84, Cl163 2.17", "Cl163": "Si161 2.17, Hf30 2.74"}, "bader_charges_e": {"Hf26": 2.93, "Hf30": 2.9, "Si161": 2.89, "Cl163": -0.75, "sum over the atoms from the gas": 0.13}, "gap_eV": {"r²SCAN+rVV10": 4.53, "HSE06-D3(BJ)": 5.6}, "dipole_e_Å": 0.78}, {"state": "the path's start", "is": "a minimum", "energy_eV": -0.81, "lengths_Å": {"Cl163–Hf30": 2.71, "Si161–F148": 3.15, "Si161–Cl163": 2.17, "F148–Hf30": 1.9}}, {"state": "the saddle", "is": "a saddle", "energy_eV": -0.17, "lengths_Å": {"Cl163–Hf30": 2.47, "Si161–F148": 2.08, "Si161–Cl163": 2.54, "F148–Hf30": 2.03}, "angles_deg": {"Si161–Cl163–Hf30": 93, "F148–Hf30–Cl163": 73, "Cl163–Si161–F148": 70, "Hf30–F148–Si161": 124}, "imaginary_wavenumber_per_cm": 201, "bonded_neighbours_Å": {"Hf30": "F148 2.03, F134 2.03, F117 2.04, F128 2.05, F139 2.09, F109 2.10, Cl163 2.47", "F148": "Hf30 2.03, Si161 2.08", "Si161": "H162 1.48, C168 1.84, C164 1.84, F148 2.08, Cl163 2.54", "Cl163": "Hf30 2.47, Si161 2.54"}, "bader_charges_e": {"Hf30": 2.89, "F148": -0.79, "Si161": 2.87, "Cl163": -0.64}, "gap_eV": {"r²SCAN+rVV10": 3.87, "HSE06-D3(BJ)": 4.92}, "dipole_e_Å": 0.55}, {"state": "the path's end", "is": "a minimum", "energy_eV": -1.05, "lengths_Å": {"Cl163–Hf30": 2.36, "Si161–F148": 1.72, "Si161–Cl163": 3.47, "F148–Hf30": 2.17}, "bonded_neighbours_Å": {"Hf30": "F109 2.02, F134 2.05, F117 2.06, F128 2.07, F139 2.12, F148 2.17, Cl163 2.36", "F148": "Si161 1.72, Hf30 2.17", "Si161": "H162 1.47, F148 1.72, C164 1.83, C168 1.84", "Cl163": "Hf30 2.36"}, "bader_charges_e": {"Hf30": 2.86, "F148": -0.86, "Si161": 2.99, "Cl163": -0.61}, "gap_eV": {"r²SCAN+rVV10": 4.23, "HSE06-D3(BJ)": 5.33}, "dipole_e_Å": 0.66}, {"state": "the surface after the step", "is": "a minimum", "lengths_Å": {"Cl163–Hf30": 2.3}, "bonded_neighbours_Å": {"Hf30": "F128 2.00, F134 2.02, F117 2.02, F139 2.03, F109 2.11, Cl163 2.30", "Cl163": "Hf30 2.30"}, "bader_charges_e": {"Hf30": 2.82, "Cl163": -0.57}, "gap_eV": {"r²SCAN+rVV10": 4.67, "HSE06-D3(BJ)": 5.76}, "band_edges_from_the_vacuum_eV": {"r²SCAN+rVV10": {"highest_filled": -9.39, "lowest_empty": -4.72}, "HSE06-D3(BJ)": {"highest_filled": -10.08, "lowest_empty": -4.31}}, "dipole_e_Å": 0.05}, {"state": "the leaving gas", "is": "a molecule of SiC₂H₇F", "lengths_Å": {"Si161–F148": 1.61}, "bonded_neighbours_Å": {"F148": "Si161 1.61", "Si161": "H162 1.49, F148 1.61, C168 1.85, C164 1.85"}, "bader_charges_e": {"F148": -0.88, "Si161": 3.03}, "homo_lumo_gap_eV": {"r²SCAN+rVV10": 7.65, "HSE06-D3(BJ)": 7.99}}]}, "structures": {"about": "Positions in Å of the reacting groups and the atoms that hold them, with the vacuum along +z. The minima and saddles are r²SCAN+rVV10's. The slab is periodic in its plane, so two bonded atoms may be printed a cell apart.", "the path's start": "Hf30 4.17 6.53 17.87; F109 5.42 5.96 16.27; F117 3.94 4.51 18.07; F128 5.83 7.70 18.16; F134 3.66 8.33 17.03; F139 2.85 6.06 16.35; F148 2.68 6.87 18.99; Si161 3.78 6.04 21.82; H162 4.63 5.63 22.97; Cl163 5.28 5.90 20.26; C164 2.46 4.81 21.46; H165 1.90 5.06 20.57; H166 2.88 3.81 21.34; H167 1.77 4.78 22.31; C168 3.28 7.81 21.93; H169 2.64 7.94 22.80; H170 4.15 8.46 22.06; H171 2.73 8.13 21.05", "the saddle": "Hf30 4.16 6.52 17.91; F109 5.40 5.98 16.30; F117 3.97 4.50 18.06; F128 5.87 7.63 18.17; F134 3.63 8.34 17.17; F139 2.83 6.08 16.36; F148 2.40 6.75 18.89; Si161 2.17 6.59 20.95; H162 2.74 5.96 22.17; Cl163 4.61 6.25 20.33; C164 0.61 5.67 20.63; H165 0.02 6.08 19.82; H166 0.77 4.61 20.46; H167 0.04 5.77 21.56; C168 2.04 8.41 21.17; H169 1.64 8.57 22.18; H170 2.99 8.93 21.09; H171 1.35 8.84 20.45", "the path's end": "Hf30 4.27 6.52 17.86; F109 5.40 5.96 16.28; F117 3.92 4.50 18.02; F128 5.75 7.97 17.83; F134 3.41 8.30 17.34; F139 2.83 6.08 16.37; F148 2.46 6.56 19.05; Si161 1.96 6.21 20.66; H162 2.71 4.98 20.96; Cl163 5.35 6.11 19.92; C164 0.15 5.95 20.59; H165 -0.40 6.88 20.48; H166 -0.14 5.27 19.80; H167 -0.16 5.48 21.54; C168 2.49 7.70 21.60; H169 2.15 7.62 22.63; H170 3.58 7.81 21.62; H171 2.06 8.60 21.17", "the deeper bound state": "Hf30 4.25 6.51 17.85; F109 5.40 5.98 16.20; F117 3.87 4.49 18.09; F128 5.76 7.88 18.08; F134 3.53 8.28 17.10; F139 2.80 6.05 16.44; F148 5.90 5.59 19.00; Si161 6.36 5.37 20.63; H162 6.15 6.72 21.18; Cl163 3.07 6.91 19.82; C164 8.12 4.86 20.56; H165 8.24 3.89 20.07; H166 8.74 5.60 20.05; H167 8.51 4.77 21.57; C168 5.21 4.11 21.30; H169 5.43 3.95 22.36; H170 4.17 4.42 21.23; H171 5.33 3.15 20.79"}, "run_times": ["search for a molecule's low forms with the learned potential OrbMol-v2, 2 runs (11 atoms): 16 s each on 8 vCPUs (AMD EPYC).", "search for the step's paths with the learned potential PET-MAD and D3(BJ) (171 atoms): 7,387 s on 16 vCPUs (AMD EPYC).", "r²SCAN+rVV10 relaxation, with the learned potential PET-MAD choosing the steps, 13 runs (160 to 171 atoms): 63 to 551 s each on 16 vCPUs (AMD EPYC, Intel Xeon).", "r²SCAN+rVV10 single point, with a search for lower electronic states, 16 runs (160 to 171 atoms): 126 to 461 s each on 16 vCPUs (AMD EPYC, Intel Xeon).", "r²SCAN+rVV10 relaxation of a molecule in the DFT code, with the learned potential PET-MAD choosing the steps, 3 runs (11 atoms): 23 to 31 s each on 8 vCPUs (AMD EPYC).", "r²SCAN+rVV10 single point of a molecule in the DFT code, with a search for lower electronic states, 5 runs (11 atoms): 29 to 39 s each on 8 vCPUs (AMD EPYC).", "r²SCAN+rVV10 search for saddles and their ends in the DFT code, with the learned potential PET-MAD choosing the steps (171 atoms): 2,462 s on 16 vCPUs (AMD EPYC).", "rev-vdW-DF2 single point of a molecule in the DFT code, with a search for lower electronic states, 4 runs (11 atoms): 20 to 36 s each on 8 vCPUs (AMD EPYC, Intel Xeon).", "RPBE single point of a molecule in the DFT code, with a search for lower electronic states, 4 runs (11 atoms): 12 to 23 s each on 8 vCPUs (AMD EPYC, Intel Xeon).", "HSE06-D3(BJ) single point of a molecule in the DFT code, with a search for lower electronic states, 4 runs (11 atoms): 26 to 42 s each on 8 vCPUs (AMD EPYC).", "ωB97M-V single point of a molecule in the DFT code, with a search for lower electronic states, 2 runs (11 atoms): 90 to 125 s each on 8 vCPUs (AMD EPYC, Intel Xeon).", "rev-vdW-DF2 single point, with a search for lower electronic states, 4 runs (160 to 171 atoms): 73 to 130 s each on 16 vCPUs (AMD EPYC).", "RPBE single point, with a search for lower electronic states, 4 runs (160 to 171 atoms): 57 to 75 s each on 16 vCPUs (AMD EPYC).", "HSE06-D3(BJ) single point, with a search for lower electronic states, 2 runs (160 to 171 atoms): 26 to 28 s each on one H100.", "ωB97M-V single point, with a search for lower electronic states, 3 runs (160 atoms): 65 to 73 s each on one H200.", "rev-vdW-DF2 single points on 4 structures in the DFT code, with a search for lower electronic states (171 atoms): 482 s on 16 vCPUs (AMD EPYC).", "RPBE single points on 4 structures in the DFT code, with a search for lower electronic states (171 atoms): 285 s on 16 vCPUs (AMD EPYC).", "HSE06-D3(BJ) single points on 4 structures in the DFT code, with a search for lower electronic states (171 atoms): 99 s on one H200.", "ωB97M-V single points on 4 structures in the DFT code, with a search for lower electronic states (171 atoms): 300 s on one H200.", "r²SCAN+rVV10 force constants by finite differences in the DFT code, 5 runs (160 to 171 atoms): 487 to 1,549 s each on 16 vCPUs (AMD EPYC).", "r²SCAN+rVV10 force constants by finite differences in the DFT code, 2 runs (11 atoms): 246 to 321 s each on 8 vCPUs (AMD EPYC).", "search for bound states with the learned potential PET-MAD and D3(BJ) (171 atoms): 484 s on 16 vCPUs (Intel Xeon).", "ωB97M-V single point, with a search for lower electronic states (171 atoms): 86 s on one H100.", "HSE06-D3(BJ) single point, with a search for lower electronic states, 2 runs (160 atoms): 26 to 29 s each on one H200.", "search for low forms with the learned potential PET-MAD and D3(BJ) (160 atoms): 2,476 s on 16 vCPUs (AMD EPYC).", "r²SCAN+rVV10 relaxation of a molecule in the DFT code, with the learned potential OrbMol-v2 choosing the steps, 2 runs (11 atoms): 19 to 21 s each on 16 vCPUs (AMD EPYC).", "a run of the DFT code that needed more memory, 2 runs (11 atoms): 24 to 42 s each on 8 vCPUs (AMD EPYC).", "ωB97M-V single point of a molecule in the DFT code, with a search for lower electronic states (11 atoms): 19 s on one H100.", "ωB97M-V single point of a molecule in the DFT code, with a search for lower electronic states (11 atoms): 17 s on one H200."]}